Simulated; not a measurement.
{"formula": "Mg2MnTe3", "space_group": "Cc", "property": "orbital make-up of the electronic states", "method": {"name": "r²SCAN+rVV10, with Löwdin's projections of the states", "program": "our DFT code", "known_error": "In our tests on 61 crystals, our DFT code and VASP agreed within 0.05 eV on a centre and 1 point on a share nine times in ten, but another choice of orbitals often changes a share by 10 to 60% of itself, and typically moves a centre by 0.1 eV, or by 0.3 for an early metal's d and 0.7 for a metal's p."}, "notes": ["Our DFT code projects the states on free atoms' orbitals, made orthogonal by Löwdin's method, and our own script averages over energy, so counts and shares are approximate.", "A shell's centre is the mean energy of the middle 80% of its filled states, over all its element's atoms, and its marks are the means around their 10% and 90% points. Its count includes its share of the bonds, so a formally empty shell has one too.", "Energies are from the valence-band top, and states are counted down to −12 eV, or −17 for Te 5s and Te 5p. A shell may have gaps between its marks, so its centre is a mean and needn't be a level. Weight in a distant band can pull a mark far out, and the centre too.", "The shares of the highest filled and the lowest empty state are means over any states that are degenerate with them. Those within 0.3 eV can differ, since a flatter band nearby can outweigh that state.", "The rest of the states lies in shells that aren't named, such as most elements' outer s, or in no orbital, as between the atoms. At the lowest empty state it is so large that the named shells are a poor description. Most metals' empty p shells aren't projected on, so their neighbours' counts and shares take in part of that weight.", "These states are calculated without spin–orbit coupling, which would split Te 5p.", "The remaining notes are on the crystal's structure and ground state.", "Without a U, the gap in r²SCAN+rVV10 of a compound with moments on an open d shell can be several times too narrow.", "With spin–orbit coupling a gap in r²SCAN+rVV10 is usually too narrow, so it needn't be nearer the real one than the gap without.", "r²SCAN+rVV10 can choose the wrong magnetic order, or give one to a crystal that really has none."], "caution": "The crystal's structure or ground state is in some doubt; see the notes after the results.", "values": {"filled_shells": {"Mn 3d": {"electrons_per_atom": 5.4, "centre_eV": -2.61, "lower_mark_eV": -3.3, "upper_mark_eV": -0.8}, "Te 5s": {"electrons_per_atom": 1.8, "centre_eV": -10.18, "lower_mark_eV": -10.5, "upper_mark_eV": -9.4}, "Te 5p": {"electrons_per_atom": 5.2, "centre_eV": -1.71, "lower_mark_eV": -3.3, "upper_mark_eV": -0.4}}, "shares_within_0.3_eV_of_the_valence_band_top_percent": {"Te 5p": 80, "Mn 3d": 16, "the rest": 4}, "shares_within_0.3_eV_of_the_conduction_band_bottom_percent": {"Mn 3d": 72, "Te 5p": 4, "the rest": 23}, "shares_of_the_highest_filled_state_percent": {"Te 5p": 80, "Mn 3d": 17, "the rest": 3}, "shares_of_the_lowest_empty_state_percent": {"Mn 3d": 46, "Te 5p": 5, "the rest": 49}}, "structure": {"cell": {"a": 7.832, "b": 13.558, "c": 7.817, "beta": 109.44}, "sites": [["Mg", "4a", 0, 0.0835, 0], ["Mg", "4a", -0.0004, 0.2514, 0.4998], ["Mn", "4a", 0.4997, 0.0822, 0.5], ["Te", "4a", 0.1217, 0.4197, 0.3702], ["Te", "4a", 0.1229, 0.2532, 0.8773], ["Te", "4a", 0.13, 0.0839, 0.3776]], "relaxed_in": "r²SCAN+rVV10", "starting_structure": "a calculated one from the Alexandria database"}, "ground_state": {"method": "r²SCAN+rVV10", "program": "our DFT code", "energy_above_hull_meV_per_atom": 16, "magnetic_order": "antiferromagnetic"}, "notes_on_the_results": {"notes": ["The remaining notes are on the crystal's structure and ground state.", "The ground state's band edges weren't searched for again with spin–orbit coupling, so its gap with that may be too wide."]}, "run_times": {"this_property": ["Our DFT code, r²SCAN+rVV10 single point with density of states (24 atoms, 48 k-points, 320-point k-mesh for the density of states, spin-polarised): 7.6 min on 16 vCPUs (AMD EPYC)."]}}